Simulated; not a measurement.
{"formula": "MgAl2Se4", "space_group": "R-3m", "property": "relaxed structure and formation energy", "method": {"name": "r²SCAN+rVV10", "program": "dft", "known_error": "On layered crystals in our tests, it missed measured formation enthalpies by 0.08 eV per atom and volumes by 1.9% on average. Its competing phases and elements may have used any of our builds. Put on one zero, their energies agreed within 0.13 meV per atom in nine of ten, but about one magnetic run in fifty ended in another state."}, "notes": ["The hull is built from a list of measured and predicted phases of these elements, in the same method. Most of those were relaxed by a learned potential and then loosely by DFT, which in a few left the potential's cell as it was.", "A label such as Se1 counts that element's sites, in the structure's order.", "The formation energy is relative to hcp Mg, fcc Al and trigonal Se.", "The gap in r²SCAN+rVV10 is typically 20 to 30% too narrow, by our tests."], "caution": "Some of these results are doubtful; see the notes after them.", "structure": {"cell": {"a": 3.875, "c": 38.693}, "sites": [["Mg", "3a", 0, 0, 0], ["Al", "6c", 0, 0, 0.2372], ["Se", "6c", 0, 0, 0.1234], ["Se", "6c", 0, 0, 0.2962]], "relaxed_in": "r²SCAN+rVV10", "before_relaxation": {"source": "a calculated one from the Materials Project", "space_group": "R-3m", "cell": {"a": 3.922, "c": 41.171}, "sites": [["Mg", "3a", 0, 0, 0], ["Al", "6c", 0, 0, 0.2423], ["Se", "6c", 0, 0, 0.1171], ["Se", "6c", 0, 0, 0.2984]]}}, "values": {"formation_energy_eV_per_atom": -1.129, "energy_above_hull_meV_per_atom": 23, "cohesive_energy_eV_per_atom": 4.0, "band_gap_eV": 1.74, "gap_is_direct": true, "least_direct_gap_eV": 1.74, "density_g_per_cm3": 3.9, "volume_Å3_per_atom": 23.96, "magnetic_order": "none", "dimensions_of_bonding": 2, "is_polar": false, "nearest_neighbours_Å": {"Al–Se": 2.29, "Mg–Se": 2.66}, "neighbours": {"Mg": "6 Se at 2.66 Å [MgSe₆ octahedron, angles 86 to 94°]", "Al": "4 Se (1 at 2.29 and 3 at 2.47 Å) [AlSe₄ tetrahedron, angles 103 to 115°]", "Se1": "3 Al at 2.47 Å", "Se2": "1 Al at 2.29 Å and 3 Mg at 2.66 Å"}, "shortest_distances_of_other_pairs_Å": {"Mg–Mg": 3.87, "Al–Al": 3.87}, "lowest_mixture_of_other_formulas": [{"formula": "Al2Se3", "space_group": "Pnma", "share_of_atoms": 0.714, "formation_energy_eV_per_atom": -0.996, "structure_is_by_analogy": true}, {"formula": "MgSe", "space_group": "Fm-3m", "share_of_atoms": 0.286, "formation_energy_eV_per_atom": -1.473, "structure_is_from": "the Materials Project"}], "energy_above_that_mixture_meV_per_atom": 3}, "notes_on_the_results": {"notes": ["DFT reaches this structure both by itself and after a learned potential has taken the relaxation's first steps. No distortion of lower symmetry was looked for, except any that an order of spins or orbitals brings, so the crystal may be unstable against one.", "Through its 6 Se, Mg shares edges with 6 Mg, and corners with 6 Al. Through its 4 Se, Al shares corners with 3 Mg and 6 Al (Al–Se–Al 103°).", "The strongest bonds, judged by their lengths, form layers, and the shortest contact between those is Se–Se at 4.03 Å.", "The crystal lies 23 meV per atom above another structure of this formula, one built by analogy with a form of ZnAl₂Se₄, in space group I-4. That structure has a formation energy of −1.151 eV per atom and 25.0 Å³ per atom, and is listed with 7 atoms in its primitive cell. On its own mesh of k-points, that structure's gap is 3.4 eV in r²SCAN+rVV10.", "The Al₂Se₃ in the mixture lies 5 meV per atom below a measured form, which is in space group Cc (COD 2310488).", "No moments survive from a start with parallel spins.", "The band gap is direct, at Γ."]}, "run_times": {"relaxation_and_ground_state": ["r²SCAN+rVV10 single point, 2 runs (7 atoms, 64 k-points, spin-polarised): 10 to 11 s each on 4 vCPUs (AMD EPYC).", "r²SCAN+rVV10 relaxation, 3 runs (7 atoms): from 6 s (49 k-points, 3 steps) to 14 s (64 k-points, 7 steps) on 4 vCPUs (AMD EPYC), summing to 31 s.", "r²SCAN+rVV10 relaxation (7 atoms, 256 k-points, 2 steps): 5 s on 16 vCPUs (AMD EPYC).", "r²SCAN+rVV10 single point with band energies, 2 runs (7 atoms, 64 k-points): 6 s (bands at 3 k-points) and 10 s (bands at 59 k-points) on 4 vCPUs (AMD EPYC).", "Together these used 5.9 vCPU-minutes."]}}